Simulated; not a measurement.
{"material": "amorphous Hf₈₅Ti₁₅ oxide", "nominal_atomic_percent": {"Hf": 28.33, "O": 66.67, "Ti": 5.0}, "how_its_cells_were_made": "The learned potential PET-MAD-S 1.6 cooled 6 melts of about 99 atoms (starting temperature 4100 to 4300 K) at 90 to 96 K/ps, with its pressure corrected to DFT's, to 45% of their starting temperature, and then to 300 K in a few ps. VASP, in r²SCAN+rVV10 without spin, then relaxed each glass's atoms and volume at 0 K. Springs kept the hot anions from pairing. So fast a quench leaves more disorder than a real glass has, and the composition may really crystallise or unmix.", "cell": "Number 4 of 6. One cell's values scatter about the glass's.", "atoms_in_the_cell": {"Hf": 28, "O": 66, "Ti": 5}, "structure": {"method": "A learned potential's quench, last relaxed in r²SCAN+rVV10 by our DFT code.", "cubic_cell_side_angstrom": 10.56, "positions_angstrom": {"Hf": [[2.97, 2.97, 2.83], [4.05, 0.46, 5.59], [0.06, 0.14, 5.17], [9.54, 1.21, 8.61], [7.2, 1.77, 5.91], [8.96, 5.33, 1.84], [9.15, 8.74, 9.59], [3.52, 0.57, 0.47], [9.75, 2.74, 3.63], [3.28, 5.35, 0.41], [5.89, 8.37, 0.75], [0.53, 7.63, 6.61], [5.7, 5.25, 6.45], [0.42, 10.51, 1.68], [5.96, 10.06, 3.22], [1.64, 7.75, 2.86], [6.0, 10.42, 8.26], [5.85, 3.23, 1.05], [8.91, 5.09, 5.73], [7.75, 8.49, 6.22], [0.9, 2.91, 0.18], [5.63, 6.03, 2.83], [10.37, 5.19, 8.89], [3.96, 2.72, 8.37], [1.91, 10.54, 7.9], [1.79, 2.98, 5.87], [1.68, 8.03, 10.04], [4.19, 7.91, 7.91]], "O": [[10.12, 1.1, 0.08], [5.02, 6.53, 0.88], [9.35, 7.1, 5.1], [8.99, 4.62, 3.8], [5.71, 8.05, 2.79], [9.35, 0.98, 2.42], [4.86, 1.13, 9.58], [2.28, 1.86, 9.52], [4.29, 3.78, 10.14], [5.91, 8.77, 6.93], [2.23, 4.38, 4.35], [1.62, 7.2, 4.98], [3.26, 6.87, 9.46], [6.78, 1.62, 2.1], [0.02, 9.33, 3.46], [6.79, 4.82, 10.12], [5.92, 0.96, 4.63], [5.74, 3.75, 7.93], [0.9, 1.79, 4.04], [7.66, 10.5, 6.93], [5.4, 1.43, 7.04], [8.89, 1.39, 4.9], [0.3, 1.27, 7.0], [9.27, 5.7, 10.45], [10.46, 8.87, 0.58], [8.06, 2.25, 7.75], [7.37, 2.37, 10.35], [4.0, 6.58, 6.39], [7.69, 9.13, 4.25], [4.9, 10.03, 1.38], [5.79, 6.44, 8.23], [10.55, 9.94, 8.65], [10.36, 3.58, 5.57], [2.81, 1.59, 7.05], [8.3, 4.97, 8.03], [7.58, 7.64, 10.44], [10.33, 6.81, 2.59], [5.28, 8.9, 9.47], [3.05, 4.05, 7.03], [1.82, 1.48, 1.53], [3.41, 6.74, 3.25], [6.96, 4.56, 2.09], [7.79, 6.83, 2.7], [4.38, 4.43, 2.13], [7.21, 3.81, 5.72], [7.48, 9.72, 1.49], [7.98, 10.46, 9.53], [1.93, 6.84, 1.08], [0.02, 5.73, 6.92], [3.34, 2.11, 4.65], [3.93, 9.97, 7.49], [1.54, 4.69, 9.73], [1.97, 4.07, 1.49], [0.16, 7.3, 8.95], [4.94, 5.17, 4.58], [4.25, 9.7, 4.18], [8.38, 7.68, 8.02], [1.88, 10.18, 5.75], [2.15, 9.42, 1.89], [2.07, 8.35, 7.73], [9.96, 3.51, 1.67], [10.1, 3.15, 9.14], [7.14, 6.44, 5.86], [2.48, 9.84, 9.82], [9.86, 9.18, 6.22], [4.32, 1.99, 1.73]], "Ti": [[7.32, 6.3, 9.16], [8.03, 0.86, 1.05], [7.3, 3.52, 8.87], [3.13, 5.93, 4.84], [9.01, 7.92, 3.49]]}}, "density": {"method": "The volume that VASP's r²SCAN+rVV10 gave after the learned potential's quench.", "known_error": "It was 4% from the measured density (root mean square) in 45 oxide glasses and dense films.", "g_per_cm3": 8.87}, "thermal_conductivity": {"method": "Calculated by the harmonic theory of Allen and Feldman, in r²SCAN+rVV10 without spin, by our plane-wave PAW DFT code. That relaxed the cell's atoms again at its volume, to 0.003 eV/Å, and found its force constants by perturbation theory, at 500 eV and Γ. They were interpolated to 4×4×4 wavevectors, with the long-ranged forces of the Born charges. A mode's diffusivity sums its couplings to the others by the heat flux, and we gave that sum's delta function a Gaussian's standard deviation of 1.2 meV, which is four spacings of the lower half of the modes. The modes have Bose–Einstein statistics, and the structure is frozen at every temperature. Anharmonicity, the long free paths of sound waves, any electrons' heat and a film's interfaces are left out.", "known_error": "It usually reads low, and it failed its check on films. For about 55 bulk oxide glasses at room temperature, it gave a median 0.8 of the measured value, and 0.65 to 1.1 for eight in ten. About a quarter of those were measured as diffusivities, which we multiplied by our own heat capacities. For 19 oxide and nitride films the median was 0.8 too, but that range was 0.5 to 1.6, and it predicted the changes between one laboratory's films no better than assuming none. In–Zn and In–Ga–Zn oxides read 0.45 to 0.75, and no oxide of Hf or Zr could be checked. Other temperatures are nearly unchecked, and the cold values can be much lower still, as Si₃N₄'s was at 100 K.", "at_300_k_w_per_m_k": 0.891, "along_x_y_and_z_at_300_k_w_per_m_k": [0.824, 0.948, 0.899], "by_temperature_w_per_m_k": {"100 K": 0.415, "150 K": 0.586, "200 K": 0.72, "250 K": 0.819, "300 K": 0.891, "400 K": 0.981, "500 K": 1.03, "600 K": 1.06}}, "dielectric_response": {"method": "Perturbation theory in r²SCAN+rVV10 by our DFT code, on a shifted 2×2×2 mesh, with the ions' part from the harmonic modes at Γ. One soft mode can dominate that part in a cell.", "known_error": "These weren't themselves checked against measurements. In 356 oxide cells both constants were a median 2% above those of a method in VASP, whose static constant erred by about 25% against measured oxides. That one was 1.6 to 1.8 times too high for five of nine films with much La or Zr, and only 0.4 to 0.6 of the four highest measured constants, those of Nb₂O₅, SrTa₂O₆, LaLuO₃ and a bismuth borate.", "electronic_dielectric_constant": 4.62, "static_dielectric_constant": 21.8, "mean_born_charges_e": {"Hf": 5.12, "O": -2.53, "Ti": 4.7}}, "run_times": ["r²SCAN+rVV10 relaxation, perturbation theory with a field and Allen–Feldman sums in our DFT code (99 atoms): 701 s on 16 vCPUs (AMD EPYC)."]}